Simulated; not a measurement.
{"formula": "CaCo12B6", "space_group": "R-3m", "property": "magnetic ground state among collinear orders", "method": {"name": "r²SCAN", "program": "dft", "known_error": "On metals of V to Ni other than oxides and halides in our tests, it told rightly whether a magnet has a net moment or is an antiferromagnet in 82 of 96, made strong magnets' net moments 14% too large on average, and gave moments to 13 of 22 that have no magnetic order. Its competing phases and elements may have used any of our builds. Put on one zero, their energies agreed within 0.13 meV per atom in nine of ten, but about one magnetic run in fifty ended in another state."}, "notes": ["The moments are spins alone, and a site's is that within a sphere whose radius is about 0.4 of its atom's shortest bond.", "A label such as Co1 counts that element's sites, in the structure's order.", "Moments that are too large can reverse the polarisation's sign, as they do in iron.", "r²SCAN puts the magnetic metals Cr, Fe and Co too low in energy beside many of their compounds, so one that has been made can seem unstable, most of all where that element is among its competing phases.", "In our tests r²SCAN made most magnetic metals' net moments too large, a few by over half. A weak moment can be several times too large, and even a large one may not be real."], "caution": "Some of these results are doubtful; see the notes after them.", "structure": {"cell": {"a": 9.36, "c": 7.39}, "sites": [["Ca", "3a", 0, 0, 0], ["Co", "18g", 0.3679, 0, 0.5], ["Co", "18h", 0.0914, 0.9086, 0.3694], ["B", "18h", 0.1487, 0.8513, 0.6202]], "relaxed_in": "r²SCAN", "starting_structure": "a calculated one from the Open Quantum Materials Database"}, "values": {"magnetic_order": "ferromagnetic", "kind_of_order_is_decided_in_this_method": false, "net_moment_μB_per_formula_unit": 10.37, "magnetisation_T": 0.65, "site_moments_μB": {"Ca": -0.05, "Co1": 0.55, "Co2": 1.38, "B": -0.07}, "spin_polarisation_at_fermi_level_percent": -22, "list_of_orders": [{"order": "parallel spins", "energy_meV_per_magnetic_atom": 0}, {"order": "spins opposed in none of the Co2–Co2 pairs at 2.43 Å, 1/3 of the Co1–Co1 pairs at 2.47 Å and 1/6 of the Co2–Co2 pairs at 2.50 Å", "energy_meV_per_magnetic_atom": 3.9}, {"order": "spins opposed in none of the Co2–Co2 pairs at 2.43 Å, 2/3 of the Co1–Co1 pairs at 2.47 Å and 1/3 of the Co2–Co2 pairs at 2.50 Å", "energy_meV_per_magnetic_atom": 10.1}, {"order": "spins opposed in all of the Co2–Co2 pairs at 2.43 Å and none at 2.50 Å (1.4 μB on only half of the Co)", "energy_meV_per_magnetic_atom": 47}]}, "ground_state": {"method": "r²SCAN", "program": "dft", "energy_above_hull_meV_per_atom": 33}, "notes_on_the_results": {"notes": ["By their coarse meshes of k-points, the list's energies can be several meV off.", "The polarisation is averaged over about 0.1 eV, and is negative since it favours the minority spin.", "The magnetic order is undecided, since the lowest states are too close to rank with confidence. One of them has opposed spins and no net moment, and the values are for another.", "This is the lowest state found from 12 collinear starts. The list's distances and energies, per Co, are from rougher runs with fewer k-points, on the structure relaxed from parallel spins. With the two compared states relaxed and with the full k-points, the best other state (spins opposed in none of the Co2–Co2 pairs at 2.43 Å, none of Co1–Co1 at 2.47 Å and 1/6 of Co2–Co2 at 2.50 Å) lies 2.1 meV per Co higher. The list leaves out further states, from +32 up."]}}